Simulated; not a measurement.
{"formula": "Pt2As", "space_group": "P6_3/mmc", "property": "Bader charges", "method": {"name": "r²SCAN, with Bader's analysis of the density", "program": "our DFT code", "known_error": "In our tests on over 100 crystals, our DFT code's and VASP's mean charges of an element differed by 0.01 e in the median, and by about 0.3 e at most, in perchlorates, where our DFT code's match a calculation with all the electrons."}, "notes": ["A Bader charge is not an oxidation state: in a salt it's usually smaller, and in an alloy it also counts how the atoms share the space.", "Our own script averages the atoms' charges, and gives any maximum of the density on a bond between two like atoms of a non-metal or metalloid to those atoms.", "Electrons between the atoms, as in an electride, count as an atom's unless the density has a maximum there.", "The values leave out spin–orbit coupling."], "structure": {"cell": {"a": 3.608, "c": 9.078}, "sites": [["Pt", "4f", "1/3", "2/3", 0.0978], ["As", "2b", 0, 0, 0.25]], "relaxed_in": "r²SCAN", "starting_structure": "a calculated one from the Alexandria database"}, "values": {"mean_charges_e": {"Pt": -0.22, "As": 0.44}, "mean_basin_volumes_Å3": {"Pt": 18.4, "As": 14.4}}, "ground_state": {"method": "r²SCAN", "program": "our DFT code", "energy_above_hull_meV_per_atom": 29, "magnetic_order": "none"}, "run_times": {"this_property": ["Our DFT code, r²SCAN single point with Bader charges (6 atoms, 1,176 k-points): 16 s on 4 vCPUs (AMD EPYC)."]}}